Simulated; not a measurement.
{"formula": "LaBiS3", "space_group": "P2_1/m", "property": "band gap under pressure", "method": {"name": "r²SCAN+rVV10, from cells of slightly less and more volume with the shape and atoms relaxed, at 0 K", "program": "dft", "known_error": "In our tests of r²SCAN on nine mostly stiff crystals without moments, the gap's dE/d ln V was on average 1.0 eV from the measured one and its dE/dP 7 meV per GPa, though a soft crystal's error per GPa can be many times that."}, "notes": ["The slopes leave out spin–orbit coupling, which can change them.", "The remaining notes are on the crystal's structure and ground state.", "Without spin–orbit coupling, the gap in r²SCAN+rVV10 of a compound of Pb, Bi or Po can be far wider than the real one, as it is in PbTe and Bi₂Te₃.", "With spin–orbit coupling a gap in r²SCAN+rVV10 is usually too narrow, so it needn't be nearer the real one than the gap without."], "structure": {"cell": {"a": 7.97, "b": 4.048, "c": 8.064, "beta": 93.27}, "sites": [["La", "2e", 0.1256, 0.25, 0.2798], ["Bi", "2e", 0.6529, 0.25, 0.1694], ["S", "2e", 0.1205, 0.25, 0.8942], ["S", "2e", 0.6108, 0.25, 0.8223], ["S", "2e", 0.8198, 0.25, 0.4729]], "relaxed_in": "r²SCAN+rVV10", "starting_structure": "a calculated one from the Alexandria database"}, "values": {"gap_slope_with_pressure_meV_per_GPa": null, "gap_slope_with_log_volume_eV": null, "least_direct_gap_slope_with_log_volume_eV": -1.05, "hydrostatic_bulk_modulus_GPa": 63.5}, "ground_state": {"method": "r²SCAN+rVV10", "program": "dft", "energy_above_hull_meV_per_atom": 45, "band_gap_eV": 1.6, "band_gap_with_spin_orbit_eV": 1.01, "magnetic_order": "none"}, "notes_on_the_results": {"notes": ["With 2% less and more volume (steps of 0.02 in ln V), and the shape and atoms relaxed, the pressure changes by +1.35 and −1.19 GPa, which is a bulk modulus of 63.5 GPa. Each 1% of volume changes a by 0.42%, b by 0.28% and c by 0.27%, and the angles too.", "The r²SCAN+rVV10 gap changes by −8 meV when squeezed and by −57 meV when stretched. Those make no single slope, as the bottom of the conduction bands moves to another k-point when squeezed. The squeezed side alone gives a dE/d ln V of 0.40 eV and the stretched side −2.86, and neither counts as a result.", "The least direct gap changes by +22 meV when squeezed and by −20 meV when stretched, so its dE/d ln V is −1.05 eV and its dE/dP is 16.6 meV per GPa.", "The remaining notes are on the crystal's structure and ground state.", "The crystal lies 45 meV per atom above another structure of this formula, one built by analogy with a form of LaTmS₃, in space group P2_1/m too but with its atoms arranged differently."]}, "run_times": {"this_property": ["r²SCAN+rVV10 relaxation in a fixed cell, 7 runs (10 atoms, 168 k-points): from 15 s (4 steps) to 28 s (5 steps) on 16 vCPUs (AMD EPYC), summing to 2.4 min.", "r²SCAN+rVV10 single point with band energies (10 atoms, 40 k-points, bands at 63 k-points): 8 s on 16 vCPUs (AMD EPYC).", "r²SCAN+rVV10 single point with band energies, 2 runs (10 atoms, 36 k-points): 13 s (bands at 46 k-points) and 13 s (bands at 45 k-points) on 4 vCPUs (AMD EPYC).", "Together these used 41 vCPU-minutes."]}}